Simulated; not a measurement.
{"formula": "ScZrSeS", "space_group": "R3m", "property": "optical response and colour of a metal", "method": {"name": "r²SCAN", "program": "dft", "known_error": "In our tests on 21 metals, its reflectance near 633 nm missed the measured one by 4 percentage points in the median, but by 19 to 28 in copper, TiN and AuAl₂, and in an earlier test by 38 in VN."}, "notes": ["The spectrum is that of independent particles, without local fields or spin–orbit coupling. The free electrons' damping isn't calculated, but taken as 0.1 eV. The transitions between bands are smeared by 0.1 eV, and their lifetimes, which would smooth peaks and dips, are left out.", "A reflectance is a flat surface's at normal incidence, and the colour is that of its mirror reflection in daylight. They and ε are means over polarisations. The film is free-standing and has that mean ε, and the sunlight is AM1.5G. The sphere is far smaller than the wavelength, and a value for a range is a mean over photon energy.", "The lowest plasmon is taken as the first energy at which ε₁ rises through zero with an ε₂ under 2, or under 5 if that zero is sharp. The strongest peak of energy loss can lie far higher. Over 8 eV ε₁ often grazes zero, so the plasmon can be many eV wide, and another zero could have counted. Its energy hasn't been tested against measurement."], "values": {"unscreened_plasma_energy_of_free_electrons_eV": 3.83, "least_unscreened_plasma_energy_over_polarisations_eV": 3.48, "polarisation_of_plasmon_and_onset": "along c", "lowest_plasmon_eV": 19.79, "interband_onset_eV": null, "reflectance_percent": {"450 nm": 40, "550 nm": 60, "633 nm": 56, "650 nm": 56}, "permittivity_at_633_nm": {"ε1": -3.9, "ε2": 17}, "interband_ε2": {"0.5 eV": 43, "0.75 eV": 29, "1 eV": 24, "1.25 eV": 23, "1.5 eV": 20, "2 eV": 17, "3 eV": 4.7, "5 eV": 6.5}, "plasmonic_quality_−ε1/ε2_at_633_nm": 0.23, "colour_CIELAB": {"L*": 80, "a*": -6, "b*": 16, "C*": 17}, "sunlight_absorbed_by_an_opaque_piece_percent": 45, "daylight_through_a_10_nm_film_percent": 34, "width_of_hyperbolic_range_eV": 0.0, "absorption_of_a_small_sphere_in_water_um2_per_um3": {"400 to 700 nm": 31, "700 to 1350 nm": 6.6}, "mean_interband_ε2_from_800_to_2500_nm": 27}, "structure": {"cell": {"a": 3.636, "c": 19.854}, "sites": [["Sc", "3a", 0, 0, 0], ["Zr", "3a", 0, 0, 0.181], ["Se", "3a", 0, 0, 0.4212], ["S", "3a", 0, 0, 0.5921]], "relaxed_in": "r²SCAN", "starting_structure": "a calculated one from the Alexandria database"}, "ground_state": {"method": "r²SCAN", "program": "dft", "energy_above_hull_meV_per_atom": 111, "magnetic_order": "none"}, "notes_on_the_results": {"notes": ["The free electrons' plasma energy is 3.83 eV (3.5 across c and 4.5 along c). The plasmon is given for light polarised along c, where the crystal conducts best. That polarisation's ε₁ first rises through zero at 1.27 eV, but with an ε₂ of 14 that is too damped to count as a plasmon. The lowest zero that is sharp, or has little loss, is the plasmon at 19.79 eV.", "Up to 8 eV, the mean ε₂ of the transitions between bands has local peaks of 7.1 at 4.2 eV and 8.5 at 6.8 eV. For light polarised along c, the ε₂ of the transitions between bands is already over 1 at 0.3 eV, the lowest energy that is looked at, so no onset is given. A clear window, in which it stays under 1 just above the plasmon, is looked for only where the plasmon lies under 5 eV.", "At 633 nm, depending on the polarisation, it reflects 54% across c and 59% along c, a contrast of 5 points.", "Between 0.5 and 5 eV, a small sphere of it in water absorbs with its most prominent peak at 3.00 eV, where its cross-section for each volume is 51 μm² per μm³ and ε is −1.4 + 3.8i for the polarisation that absorbs most. The sphere's plasmon needs ε₁ near −3.5 and a small ε₂.", "From 6.93 eV to 7.48 eV, ε₁ is negative for one polarisation and positive for another, and that is the widest of several such stretches. But to count as hyperbolic it has to be larger in size than ε₂ in both, and no such range is 0.05 eV wide. Within that stretch it comes nearest at 7.32 eV, where ε is 0.46 + 6.7i across c and −0.93 + 7.8i along c."]}, "run_times": {"this_property": ["r²SCAN single point with independent-particle optics (4 atoms, 864 k-points, 57 bands, k·p interpolation between the k-points): 38 s on 4 vCPUs (Intel Xeon)."]}}